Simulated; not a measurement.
{"formula": "SmNiO3", "space_group": "Pnma", "property": "magnetic ground state among collinear orders", "method": {"name": "r²SCAN+U (U = 2.4 eV on Ni)", "program": "our DFT code", "known_error": "On oxides and halides with a U in our tests, it told rightly whether a magnet has a net moment or is an antiferromagnet in 158 of 184, missed measured ordered moments by 0.3 μB on average, and gave an order to 10 of 11 that really have none. Its competing phases and elements may have used any of our builds. Put on one zero, their energies agreed within 0.13 meV per atom in nine of ten, but about one magnetic run in fifty ended in another state."}, "notes": ["The moments are spins alone, and a site's is that within a sphere whose radius is about 0.4 of its atom's shortest bond.", "A label such as O1 counts that element's sites, in the structure's order.", "Sm is calculated as trivalent, with its 4f electrons held in the core, so their moment and levels are left out. Its PAW file is pslibrary's, regenerated with an added f projector that was set by agreement with VASP.", "Sm's empty 4f level may really lie below the conduction band, and narrow the gap.", "In our tests on oxides of divalent Mn or Ni, the gap in r²SCAN with a U was mostly too narrow, by up to 1.8 eV."], "caution": "Some of these results are doubtful; see the notes after them.", "values": {"magnetic_order_without_4f_moments": "ferromagnetic", "kind_of_order_is_decided_in_this_method": true, "net_moment_without_4f_moments_μB_per_formula_unit": 1.0, "magnetisation_without_4f_moments_T": 0.21, "site_moments_without_4f_moments_μB": {"Ni": [1.45, 0.77], "O1": -0.05, "O2": -0.05}, "list_of_orders_from_another_structure_or_filling": [{"order": "parallel spins", "energy_meV_per_magnetic_atom": 0}, {"order": "spins opposed in none of the Ni–Ni pairs at 3.78 Å, 1/4 at 3.81 Å and half at 5.30 Å", "energy_meV_per_magnetic_atom": 37}, {"order": "spins opposed in half of the Ni–Ni pairs at 3.78 Å, none at 3.81 Å and none at 5.30 Å", "energy_meV_per_magnetic_atom": 37}, {"order": "spins opposed in none of the Ni–Ni pairs at 3.78 Å, half at 3.81 Å and all at 5.30 Å", "energy_meV_per_magnetic_atom": 77}, {"order": "spins opposed in all of the Ni–Ni pairs at 3.78 Å, all at 3.81 Å and none at 5.30 Å (0.8 μB on Ni)", "energy_meV_per_magnetic_atom": 329}]}, "structure": {"cell": {"a": 5.463, "b": 7.556, "c": 5.305}, "sites": [["Sm", "4c", 0.057, 0.25, 0.4867], ["Ni", "4a", 0, 0, 0], ["O", "4c", 0.4823, 0.25, 0.5831], ["O", "8d", 0.207, 0.544, 0.706]], "relaxed_in": "r²SCAN+U (U = 2.4 eV on Ni)", "starting_structure": "a measured one from the Crystallography Open Database"}, "ground_state": {"method": "r²SCAN+U", "program": "our DFT code", "energy_above_hull_meV_per_atom": 0}, "notes_on_the_results": {"notes": ["By their coarse meshes of k-points, the list's energies can be several meV off.", "The runs in the list of orders may have had another structure, spin state or filling of the orbitals than the ground state, so their energies needn't measure the coupling of its spins.", "The pairs that O bridges at over 140° are Ni–O–Ni at 3.78 Å (153°) and 3.81 Å (152°).", "This is the lowest state found from 18 collinear starts and from another calculation's result. The list's distances and energies, per Ni, are from rougher runs with fewer k-points, on the structure to which parallel spins first relaxed. With the two compared states relaxed and with the full k-points, the best other state lies 19.9 meV per Ni higher. The two may differ in their structure, moments or orbitals as well as their order, so that needn't be a coupling of the spins, and the lead may be smaller. The best other state turns over less often than the simplest orders do, as with two layers up and two down, or unevenly, as with one spin in four. The gap depends on the magnetic order: on the k-points of the final runs in r²SCAN+U, an order with opposed spins at +19.9 meV per Ni has a gap about 0.4 eV wider than the given order's. The list leaves out further states.", "Parallel spins end 9.5 meV per Ni lower from a later start than from an earlier one, which may come from another structure, other moments or another filling of the orbitals.", "A distortion to a lower symmetry shifts atoms by up to 0.04 Å, which is averaged out in the structure that is given. Before that averaging, half of Ni has 6 O (2 at 1.98, 2 at 2.00 and 2 at 2.01 Å) and half has 6 O (2 at 1.90, 2 at 1.91 and 2 at 1.92 Å). Without that distortion it may have no gap.", "The electrons with a U may settle in several states, and this is the lowest that a search found in this cell.", "The search for the ground state also went on from the structure and moments of another calculation of this crystal, which had ended lower than its usual starts, and whose times aren't counted here. That calculation began from its own structure, in space group P2_1/c, which may have been a measured one."]}}